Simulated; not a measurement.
{"formula": "Co3CrO8", "space_group": "Cc", "property": "magnetic ordering temperature, exchange couplings and magnons", "method": {"name": "r²SCAN linear response, with a classical Monte Carlo", "program": "The DFT code and UppASD 6.0.2", "known_error": "On insulators it came within a fifth of the measured ordering temperature for 10 of 16 in our first test, but within a quarter for only 3 of 11 in a second, where it gave 0.5 to 5 times the measured one."}, "notes": ["These values belong to the calculated collinear order, which may well not be the real one, and another order would have others.", "The spins are turned slightly, with all the electrons free to relax, and the energy is mapped on E = −Σ J e·e over pairs of unit vectors, so a positive J favours parallel spins.", "The response is on a k-mesh of 405 points, with 252 empty bands and a smearing of 0.1 eV.", "The response leaves out the U with which the crystal was relaxed.", "The model leaves out anisotropy, which can hold a collinear order against a small gain.", "The Curie–Weiss temperature is much rougher than an ordering temperature, and can have the wrong sign where couplings compete.", "A coupling's neighbours are the number of such pairs that an atom of its first site has, on average.", "For Cr, Mn, Fe and Ni, r²SCAN's couplings are about 1.1 to 1.7 times too strong (judging by Alaei et al., arXiv:2504.15764). Classical spins order too low, which partly hides that in the temperature.", "An element's sites are numbered as they come in the structure.", "The remaining notes are on the crystal's structure and ground state.", "In our tests on oxides, the gap in r²SCAN with a U missed measured ones by 0.5 eV on average, and was about as often too wide as too narrow.", "r²SCAN+U can choose the wrong magnetic order, or give one to a crystal that really has none.", "With a U, an order of the d orbitals can distort a crystal far more than it really does."], "caution": "Some of these results are doubtful; see the notes after them.", "structure": {"cell": {"a": 5.56, "b": 9.651, "c": 8.616, "beta": 90.52}, "sites": [["Co", "4a", 0, 0.0836, 0], ["Co", "4a", 0.0043, 0.4157, 0.4972], ["Co", "4a", 0.2508, 0.1678, 0.4997], ["Cr", "4a", 0.2507, 0.3322, 0.2197], ["O", "4a", 0.0013, 0.4145, 0.1078], ["O", "4a", 0.0037, 0.0831, 0.6066], ["O", "4a", 0.0286, 0.2579, 0.3731], ["O", "4a", 0.2479, 0.3348, 0.6092], ["O", "4a", 0.2491, 0.1664, 0.1087], ["O", "4a", 0.2528, 0.4806, 0.3727], ["O", "4a", 0.2536, 0.0012, 0.8907], ["O", "4a", 0.4713, 0.2597, 0.3764]], "relaxed_in": "r²SCAN+U (U = 2.3 eV on Co and 1 eV on Cr)", "starting_structure": "a calculated one from the Materials Project"}, "values": {"neel_temperature_K": null, "mean_field_temperature_K": null, "curie_weiss_temperature_K": -243, "model_keeps_the_order": false, "magnon_bandwidth_meV": null, "mean_spins_with_what_they_induce_μB": {"Co2": 1.02, "Co3": 0.7, "Co1": 0.71, "Cr": 1.19}, "chief_couplings": [{"pair": "Co2–Co1", "distance_Å": 2.76, "neighbours": 1, "spins": "opposed", "J_meV": 4.3}, {"pair": "Co2–Co1", "distance_Å": 2.8, "neighbours": 1, "spins": "opposed", "J_meV": 6.0}, {"pair": "Co2–Co3", "distance_Å": 2.76, "neighbours": 1, "spins": "opposed", "J_meV": 4.1}, {"pair": "Co2–Co3", "distance_Å": 2.81, "neighbours": 1, "spins": "opposed", "J_meV": 5.9}, {"pair": "Co3–Co1", "distance_Å": 2.77, "neighbours": 1, "spins": "parallel", "J_meV": 0.34}, {"pair": "Co3–Co1", "distance_Å": 2.8, "neighbours": 1, "spins": "parallel", "J_meV": 1.5}, {"pair": "Co2–Cr", "distance_Å": 2.88, "neighbours": 1, "spins": "opposed", "J_meV": -8.2}, {"pair": "Co2–Cr", "distance_Å": 3.38, "neighbours": 2, "spins": "parallel", "J_meV": -8.5}, {"pair": "Co3–Cr", "distance_Å": 3.35, "neighbours": 1, "spins": "opposed", "J_meV": -36.3}, {"pair": "Co3–Cr", "distance_Å": 3.38, "neighbours": 1, "spins": "opposed", "J_meV": -21.3}, {"pair": "Co1–Cr", "distance_Å": 3.35, "neighbours": 1, "spins": "opposed", "J_meV": -36.9}, {"pair": "Co1–Cr", "distance_Å": 3.38, "neighbours": 1, "spins": "opposed", "J_meV": -21.1}, {"pair": "Cr–Cr", "distance_Å": 5.57, "neighbours": 2, "spins": "parallel", "J_meV": 7.7}, {"pair": "Cr–Cr", "distance_Å": 5.57, "neighbours": 4, "spins": "parallel", "J_meV": -0.7}]}, "ground_state": {"method": "r²SCAN+U", "program": "dft", "energy_above_hull_meV_per_atom": 200, "magnetic_order": "antiferromagnetic", "kind_of_order_is_decided_in_this_method": false}, "notes_on_the_results": {"notes": ["In this calculation it has a gap of only 0.06 eV. That is judged on a k-mesh, between whose points so narrow a gap may close. The moments on O7 (0.16 μB), O4 (0.12 μB), O1 (0.25 μB), O5 (0.25 μB) and O2 (0.24 μB) count as induced, and not as spins.", "All of one atom's couplings add up to: Co2 −14.9, Co3 +42.9, Co1 +41.7, Cr +104 meV. In such a sum each counts as positive where it favours this order. The model fades them out between 7 and 14 Å, and each sum is of the faded ones, though the chief couplings are given whole. In the model, parallel spins lie 51 meV per spin above this order, with the structure held.", "Cooled in UppASD, the model ends in another collinear order, 29 meV per spin below this order. That gain is 57.2% of the cooled state's energy. In that state the Co1–Cr pairs at 2.89 Å that are parallel in this order have a mean cosine of −1.00, and the Co2–Cr pairs at 3.38 Å that are parallel in this order have a mean cosine of −1.00.", "In a classical Monte Carlo (UppASD) the cooled state orders at 298 K, against 443 K in mean field. Since that state isn't the collinear order that was calculated, neither of its temperatures is given as a value. Couplings from small turns may not hold so far from the calculated order, so they suggest only that turning some spins would lower it.", "With the same couplings, quantum spins that all had one S would have mean-field and Curie–Weiss temperatures (S + 1)/S times as large as these classical ones. But the model's moments differ in size, and if the real spins do too, no such factor holds.", "The remaining notes are on the crystal's structure and ground state.", "The crystal's relaxation began in space group P6_3mc with 24 atoms in the primitive cell, and didn't keep that symmetry.", "The magnetic order is undecided, since the lowest states are too close to rank with confidence.", "The magnetic order is in doubt, since the runs that ranked the orders may have filled the orbitals differently."]}, "run_times": {"this_property": ["r²SCAN single point (24 atoms, 60 k-points, spin-polarised, light settings): 44 s on 16 vCPUs (AMD EPYC).", "r²SCAN single point with exchange couplings (24 atoms, 405 k-points, spin-polarised): 4.8 h on 32 vCPUs (AMD EPYC).", "UppASD, classical Heisenberg Monte Carlo temperature scan with the model's ground state (8 spins and 1,562 couplings per cell, supercells of some thousands of spins): 35 s on 16 vCPUs (AMD EPYC).", "Together these used 155 vCPU-hours."]}}